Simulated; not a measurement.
{"formula": "ScV4Al8", "space_group": "I4/mmm", "property": "relaxed structure and formation energy", "method": {"name": "r²SCAN", "program": "dft", "known_error": "On magnetic metals in our tests, it missed measured formation enthalpies by 0.08 eV per atom and volumes by 2% on average. Its competing phases and elements may have used any of our builds. Put on one zero, their energies agreed within 0.13 meV per atom in nine of ten, but about one magnetic run in fifty ended in another state."}, "notes": ["A learned potential took the relaxation's first steps, and DFT finished it. No distortion of lower symmetry was looked for, except any that an order of spins or orbitals brings, so the crystal may be unstable against one.", "The hull is built from a list of measured and predicted phases of these elements, in the same method. Most of those were relaxed by a learned potential and then loosely by DFT, which in a few left the potential's cell as it was.", "In our tests the cohesive energies of 22 transition metals missed by 0.4 eV per atom on average, and a compound carries its elements' errors in proportion.", "The states at the Fermi level are averaged over about 0.1 eV.", "A label such as Al1 counts that element's sites, in the structure's order.", "The formation energy is relative to hcp Sc (ferromagnetic in r²SCAN, unlike the real metal; the moments lower that metal by about 40 meV per Sc atom), bcc V and fcc Al.", "Our list of phases has no other structure of this formula, so none was compared."], "caution": "Some of these results are doubtful; see the notes after them.", "structure": {"cell": {"a": 8.965, "c": 5.329}, "sites": [["Sc", "2a", 0, 0, 0], ["V", "8f", 0.25, 0.25, 0.25], ["Al", "8i", 0.3247, 0, 0], ["Al", "8j", 0.2753, 0.5, 0]], "relaxed_in": "r²SCAN", "before_relaxation": {"source": "a guess, made by putting other elements into another crystal's structure, and relaxing or resizing it with learned potentials", "space_group": "I4/mmm", "cell": {"a": 8.949, "c": 5.22}, "sites": [["Sc", "2a", 0, 0, 0], ["V", "8f", 0.25, 0.25, 0.25], ["Al", "8i", 0.3236, 0, 0], ["Al", "8j", 0.2743, 0.5, 0]]}}, "values": {"formation_energy_eV_per_atom": -0.329, "energy_above_hull_meV_per_atom": 62, "cohesive_energy_eV_per_atom": 4.29, "band_gap_eV": 0.0, "states_at_fermi_level_per_eV_per_atom": 0.24, "unenhanced_sommerfeld_coefficient_mJ_per_K2_per_mol_of_atoms": 0.57, "density_g_per_cm3": 3.6, "volume_Å3_per_atom": 16.47, "magnetic_order": "antiferromagnetic", "kind_of_order_is_decided_in_this_method": true, "net_moment_μB_per_formula_unit": 0.0, "dimensions_of_bonding": 3, "is_polar": false, "nearest_neighbours_Å": {"V–Al": 2.62, "Sc–Al": 2.91}, "neighbours": {"Sc": "12 Al (4 at 2.91 and 8 at 3.34 Å) and 8 V at 3.44 Å", "V": "8 Al (4 at 2.62 and 4 at 2.69 Å), 2 V at 2.66 Å and 2 Sc at 3.44 Å [distorted icosahedron]", "Al1": "4 V at 2.69 Å, 5 Al (2 at 2.81, 2 at 2.93 and 1 at 3.14 Å) and 1 Sc at 2.91 Å", "Al2": "4 V at 2.62 Å, 6 Al (2 at 2.81, 2 at 2.85 and 2 at 2.93 Å) and 2 Sc at 3.34 Å"}, "lowest_mixture_of_other_formulas": [{"formula": "ScV2Al4", "space_group": "I4/mmm", "share_of_atoms": 0.538, "formation_energy_eV_per_atom": -0.444, "structure_is_by_analogy": true}, {"formula": "VAl3", "space_group": "I4/mmm", "share_of_atoms": 0.308, "formation_energy_eV_per_atom": -0.336, "structure_is_from": "the Materials Project"}, {"formula": "VAl", "space_group": "Cmmm", "share_of_atoms": 0.154, "formation_energy_eV_per_atom": -0.31, "structure_is_from": "the Materials Project"}], "energy_above_that_mixture_meV_per_atom": 62}, "notes_on_the_results": {"notes": ["The relaxed crystal is itself among the listed phases, one built by analogy with a form of ScMn₄Al₈.", "Only some starts reach its moments, and DFT often gives such a metal moments that the real one lacks, so this one's may not be real."]}, "run_times": {"relaxation_and_ground_state": ["The learned potential PET-OMat, first guess at the structure, which DFT may not use (13 atoms): 9 s on 4 vCPUs (AMD EPYC).", "r²SCAN single point, 12 runs (13 atoms): from 4 s (192 k-points, light settings) to 36 s (160 k-points, spin-polarised, light settings) on 4 vCPUs, summing to 3.7 min.", "r²SCAN single point, 11 runs (spin-polarised): from 10 s (26 atoms, 80 k-points, light settings) to 1.8 min (26 atoms, 96 k-points, light settings) on 16 vCPUs, summing to 5.9 min.", "r²SCAN relaxation, 5 runs (spin-polarised): from 12 s to 28 s (both of those: 13 atoms, 180 k-points, 5 steps) on 16 vCPUs, summing to 89 s.", "r²SCAN single point with band energies (26 atoms, 192 k-points, bands at 77 k-points, spin-polarised): 52 s on 16 vCPUs (Intel Xeon).", "Together these used 2.5 vCPU-hours."]}}